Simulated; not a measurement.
{"molecule": "pyrazine", "what": "The cross section and rate for the ionisation of pyrazine by electrons, with its polarisability, in the gas", "formula": "C4H4N2", "smiles": "c1cnccn1", "about": "Each species is calculated as one molecule in vacuum, in its lowest form found. Molecules are chosen to fill series, and some have never been made.", "series": ["The ions of aromatic heterocycles, in the gas"], "method": {"structure": "The lowest form found of the neutral, a singlet, from starts that the learned potential OrbMol-v2 proposed. It was relaxed in ωB97X-D3(BJ), in PySCF.", "cross_section": "The binary-encounter-Bethe (BEB) model of Kim and Rudd (Phys. Rev. A 50, 3954), a formula with no fitted constant, on the binding and kinetic energies of Hartree–Fock orbitals from PySCF 2.15.1. Those are in def2-TZVP. The level with the largest share (100%) of the orbital that ωB97X-D3(BJ)'s ion lacks is moved to ωB97M-V's vertical ionisation energy, as is any that lies above that, and the others keep Hartree–Fock's energies, which are often too deep. The rates depend strongly on those levels, so they're rougher than the peak. It's the total over all the ions that a collision gives, but leaves out excitation followed by autoionisation. Orbitals of like energies are listed together.", "on_G₀W₀'s_levels": "The same sum, on ωB97X-D3(BJ)'s orbitals in that basis, with their binding energies from PySCF's G₀W₀ (density-fitted, by analytic continuation), and with no level moved. Each estimates a band of the photoelectron spectrum, without spin–orbit coupling, though beyond about 20 eV a real band often breaks up into satellites. Levels that DFT puts deeper than 40 eV only keep DFT's energies, and are marked so. A level's make-up is Löwdin's, in the free atoms' orbitals.", "dipole_and_polarisability": "ωB97M-V without its VV10 term, in PySCF, with all electrons in x2c-TZVPPall and diffuse functions. The polarisability is the electronic part alone, from the dipole in small static fields."}, "checks_against_measurements": ["On 13 measured peak cross sections of main-group molecules (etchants, CO2 and halides of Si, Ga, Ge and Sn), BEB on Hartree–Fock's levels is off by a mean of 1.54 Å² (20.6%), and it misses the limits that were set beforehand (20% in values, 50% in their differences, and 85% of those with the right sign). Its mean signed error is -9.8%, and its largest is 3.71 Å². Its differences between related molecules are 38% off, and 10 of the 11 that are clearly not zero have the right sign. On those 13, BEB on G₀W₀'s levels is off by 22.7%, and misses the limits too. On 7 more (alcohols, oxides of nitrogen and C2H2), which are too few to judge, the two are off by 12.5% and 20.6%, or 16.1% and 19.5% with a rough value for SiMe4.", "The rates, and the cross sections away from the peak, aren't checked.", "On 240 measured photoelectron bands up to 20 eV, of 50 small closed-shell molecules with no metal (matched in order), G₀W₀ is off by a mean of 0.24 eV (1.6%) and at most 1.0 eV, which passes the limit of 3% that was set beforehand. On 58 measured first bands of closed shells, many with heavy atoms, G₀W₀ is off by a mean of 0.15 eV (1.3%) and at most 0.5 eV, which passes the limit of 3% that was set beforehand. Radicals' aren't checked.", "On 16 measured polarisabilities (of hydrides, halides, three metallocenes and OsO4), ωB97M-V is off by a mean of 0.31 Å³ (3.6%), which passes the limit of 6% that was set beforehand, as do its trends. Its mean signed error is -2.2%, and its largest is 0.93 Å³. Its differences between related molecules are 11% off, and 23 of the 23 that are clearly not zero have the right sign."], "vertical_ionisation_energy_eV": {"ωB97M-V": 9.86, "PBE0-D3(BJ)": 9.5, "r²SCAN-D4": 9.18, "B2GP-PLYP-D3(BJ)": 9.43, "CCSD(T)": 9.68}, "Hartree–Fock_orbitals_[binding_eV,kinetic_eV,electrons]": [[9.8, 29.1, 2, "moved to the ionisation energy"], [11.2, 50.2, 2, "moved to the ionisation energy"], [11.9, 37.3, 2], [13.6, 52.0, 2], [15.0, 40.5, 2], [15.7, 29.0, 2], [16.6, 33.7, 2], [18.4, 34.3, 2], [19.3, 45.9, 2], [19.8, 30.4, 2], [24.4, 45.8, 4], [28.7, 44.9, 2], [33.3, 56.0, 2], [35.7, 48.2, 2], [307.0, 435.9, 8], [424.3, 602.0, 4]], "BEB_cross_section_Å²": {"10 eV": 0.0339, "12 eV": 0.544, "15 eV": 1.56, "20 eV": 3.6, "30 eV": 7.05, "50 eV": 10.2, "70 eV": 11.1, "100 eV": 11.0, "200 eV": 8.93, "500 eV": 5.34, "1000 eV": 3.26}, "its_peak": {"eV": 80, "Å²": 11.2}, "BEB_rate_coefficient_for_Maxwellian_electrons_m³_per_s": {"kT = 2 eV": {"value": 2.8e-16, "with_the_methods'_highest_and_lowest_ionisation_energies": [2.8e-16, 3.3e-16]}, "kT = 3 eV": {"value": 2.2e-15, "with_the_methods'_highest_and_lowest_ionisation_energies": [2.2e-15, 2.4e-15]}, "kT = 5 eV": {"value": 1.4e-14, "with_the_methods'_highest_and_lowest_ionisation_energies": [1.4e-14, 1.5e-14]}, "kT = 10 eV": {"value": 7.2e-14, "with_the_methods'_highest_and_lowest_ionisation_energies": [7.2e-14, 7.5e-14]}}, "on_G₀W₀'s_levels": {"G₀W₀_levels_[binding_eV,kinetic_eV,electrons,make-up]": [[9.9, 51.1, 2, "62% N 2p"], [10.1, 31.3, 2, "98% C 2p"], [11.7, 52.7, 2, "80% N 2p"], [11.8, 40.1, 2, "69% N 2p, 29% C 2p"], [14.0, 41.3, 2, "45% C 2p, 31% H 1s"], [14.6, 30.8, 2, "58% C 2p, 37% N 2p"], [15.3, 34.5, 2, "70% C 2p, 24% H 1s"], [16.9, 35.3, 2, "43% C 2p, 36% H 1s"], [17.3, 46.4, 2, "57% C 2p, 37% N 2p"], [17.8, 31.1, 2, "52% C 2p, 20% H 1s"], [21.5, 45.7, 2, "37% N 2p, 28% C 2s"], [21.5, 47.2, 2, "49% C 2p, 24% C 2s"], [24.9, 45.8, 2, "60% C 2s"], [28.3, 57.3, 2, "49% N 2s, 29% C 2p"], [30.3, 48.7, 2, "36% C 2s, 36% N 2s"], [280.9, 435.4, 8, "99% C 1s", "DFT's"], [392.8, 601.3, 4, "100% N 1s", "DFT's"]], "BEB_cross_section_Å²": {"10 eV": 0.0117, "12 eV": 0.497, "15 eV": 1.68, "20 eV": 4.13, "30 eV": 8.0, "50 eV": 11.4, "70 eV": 12.3, "100 eV": 12.1, "200 eV": 9.79, "500 eV": 5.83, "1000 eV": 3.55}, "its_peak": {"eV": 78, "Å²": 12.3}, "BEB_rate_coefficient_for_Maxwellian_electrons_m³_per_s": {"kT = 2 eV": 2.8e-16, "kT = 3 eV": 2.3e-15, "kT = 5 eV": 1.5e-14, "kT = 10 eV": 8.1e-14}, "agreement": "Its first level, at 9.88 eV, is within 1% of ωB97M-V's vertical ionisation energy. Its peak is 11% above that on Hartree–Fock's levels, and its rate at kT = 3 eV is 7% above theirs."}, "in_ωB97M-V": {"dipole_moment_D": 0.0, "mean_polarisability_Å³": 8.73}, "atoms_in_ωB97X-D3(BJ)_Å": "C 0.000 0.000 0.000; C -0.088 -1.366 -0.246; N -1.241 -2.023 -0.165; C -2.305 -1.297 0.166; C -2.217 0.069 0.412; N -1.063 0.727 0.332; H 0.952 0.518 -0.072; H 0.793 -1.941 -0.514; H -3.257 -1.815 0.239; H -3.098 0.644 0.680", "run_times": ["ωB97X-D3(BJ) relaxations of a neutral species, with its vibrations, and its single points in four functionals and with spin–orbit coupling, and its ions at that structure, its Hartree–Fock orbitals and its dipole in small fields, in PySCF (10 atoms): 648 s on 4 vCPUs (AMD EPYC).", "ωB97X-D3(BJ) single points of a neutral and its cation, with the neutral's Hartree–Fock orbitals and G0W0 levels, in PySCF (10 atoms): 36 s on 4 vCPUs (AMD EPYC)."]}